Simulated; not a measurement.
{"formula": "Co2AuTe4", "space_group": "Fd-3m", "property": "Bader charges", "method": {"name": "r²SCAN, with Bader's analysis of the density", "program": "our DFT code", "known_error": "In our tests on over 100 crystals, our DFT code's and VASP's mean charges of an element differed by 0.01 e in the median, and by about 0.3 e at most, in perchlorates, where our DFT code's match a calculation with all the electrons."}, "notes": ["A Bader charge is not an oxidation state: in a salt it's usually smaller, and in an alloy it also counts how the atoms share the space.", "Our own script averages the atoms' charges, and gives any maximum of the density on a bond between two like atoms of a non-metal or metalloid to those atoms.", "Electrons between the atoms, as in an electride, count as an atom's unless the density has a maximum there.", "The values leave out spin–orbit coupling."], "structure": {"origin_choice": 2, "cell": {"a": 10.913}, "sites": [["Co", "16c", 0, 0, 0], ["Au", "8b", 0.375, 0.375, 0.375], ["Te", "32e", 0.2336, 0.2336, 0.2336]], "relaxed_in": "r²SCAN", "starting_structure": "a calculated one from the Alexandria database"}, "values": {"mean_charges_e": {"Co": 0.16, "Au": -0.31, "Te": 0.0}, "mean_basin_volumes_Å3": {"Co": 12.4, "Au": 27.7, "Te": 27.5}}, "ground_state": {"method": "r²SCAN", "program": "our DFT code", "energy_above_hull_meV_per_atom": 0, "magnetic_order": "none"}, "run_times": {"this_property": ["Our DFT code, r²SCAN single point with Bader charges (14 atoms, 7×7×7 k-mesh): 39 s on 4 vCPUs (AMD EPYC)."]}}